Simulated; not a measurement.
{"step": "CCHCCHO* → CCHCCO* + H*", "face": "Ru(10-15)", "about": "Part of a network of reactions for the thermal atomic layer deposition of Ru on itself. The slab was cut from the crystal at rev-vdW-DF2's lattice (a = 2.711, c = 4.276 Å), and is 7.2 Å thick, with its lowest 50% of atoms held. It has narrow (0001) terraces, between steps of both close-packed sorts. In rev-vdW-DF2's tests of this slab with Cl, CO and an adatom, a finer k-mesh than the energies' moved an energy of adsorption by up to 0.01 eV (0.6%), a wider cell (where the site was the same) by 0.01 eV (0.6%), and more held layers by 0.13 eV (7.0%), where the percentages are of those energies' mean size.", "method": "Plane-wave PAW DFT in our DFT code. rev-vdW-DF2 made the structures and vibrations, from starts that learned potentials proposed, and r²SCAN+rVV10, optB88-vdW and RPBE are single points on those structures. optB88-vdW is close kin to rev-vdW-DF2, so their agreement shows little, and RPBE has no dispersion, so it binds large fragments too weakly. A star marks what is adsorbed. Each fragment is alone in its cell on a clean face, where a film that grows is crowded and rough. Energies are electronic, with no zero-point energy unless they say so. The slab is Ru80, with its lowest 40 atoms held, in a cell of 1.35 nm² by 22.5 Å, with a dipole correction. Its k-mesh is 2×2 shifted for structures and 3×3 for energies, which are extrapolated from a Gaussian smearing of 0.2 eV. Each energy had a search for lower electronic states. rev-vdW-DF2's also tested for a magnet, and the other methods have spin only where it found one. Wavenumbers are with the slab held still, so by the reduced mass the stretch of a bond to one of its atoms is too low, by up to about half where that atom is much the lighter. Reactants and products are each at their lowest found, and apart, from runs that aren't among those timed here. Atoms count as bonded within 1.22 times the sum of their covalent radii plus 0.1 Å, and hollows of different stacking aren't told apart.", "search": "The learned potential PET-MAD began 18 scans and 40 guesses with the bonds half made, and refined the lowest, which it also tried at 24 other places. Another learned potential climbed from 32 copies of the lowest tops. DFT tried 4 of the lowest paths, and a lower one may exist. Moves between sites and conformers are taken to be faster than the step. One calculator jumped between all these structures, which is the likely cause of any warning on its trajectory's energy.", "known_errors": ["Against 15 barriers of small molecules on Ru, Rh, Ir and NiAl, derived from measurements (three are those of functionals that match molecular beams, one of them RPBE), the mean absolute error was 0.41 eV (46% of the mean size) in rev-vdW-DF2, 0.50 (55%) in r²SCAN+rVV10, 0.35 (39%) in optB88-vdW and 0.16 (18%) in RPBE. On average rev-vdW-DF2 put the 7 from the gas 0.56 eV (77%) too low, the 5 splittings on the surface 0.29 eV (31%) too low and the 3 recombinations 0.28 eV (22%) too high. In rev-vdW-DF2, 29 differences between them of over 0.2 eV (0.87 on average) were 58% off, and 86% had the right sign. So rev-vdW-DF2 missed our pass mark (0.2 eV and 25%, with differences under 50% off and 85% right in sign). RPBE met it. Trends between faces are barely tested. No measured case had a halogen, a precursor or a large ligand, or was on Mo or a silicide.", "A random 162 steps were searched again on PET-MAD alone, about three times as hard and from another seed. In rev-vdW-DF2 its top was over 0.1 eV lower (about 14% of a typical barrier) in 24, and that much higher in 11. Only 10 of the lower ones were converged saddles that lead to the products, and those were at most 0.5 eV lower.", "As a test of the program alone, VASP made r²SCAN+rVV10 single points on the same structures for 1099 steps of smaller fragments without spin. Its barriers differed from our DFT code's by a mean 0.004 eV (0.6% of their mean size), and by at most 0.03."], "outcome": "The top is a saddle that was converged on DFT's forces, with a negative curvature along its mode. DFT relaxations from its two sides gave the structures before and after it. Those could stop at 0.05 eV/Å, so either may be a shelf and no true minimum.", "top_above_the_reactants_eV": {"rev-vdW-DF2": 0.99, "r²SCAN+rVV10": 1.01, "optB88-vdW": 1.09, "RPBE": 1.2, "range": "0.21 eV, 20% of their mean size (0.10 eV without RPBE)"}, "reaction_energy_eV": {"rev-vdW-DF2": 0.12, "r²SCAN+rVV10": 0.08, "optB88-vdW": 0.17, "RPBE": 0.1, "range": "0.09 eV, 77% of their mean size (0.09 eV without RPBE)", "signs": "agree"}, "rates": {"about": "By transition-state theory, at kT/h over the highest in free energy of the top and the two sides, with no tunnelling, diffusion or count of equivalent paths. Where two fragments meet, a constant is per site, and is to be multiplied by both coverages. The adsorbate's atoms vibrate harmonically on a rigid slab, with imaginary modes and those under 50 cm⁻¹ raised to that, which understates the entropy of what is loosely bound.", "°C": [200, 300, 400], "forward": {"rev-vdW-DF2_zero_point_change_to_the_top_eV": -0.15, "rev-vdW-DF2_prefactor_over_the_top_at_300_°C_per_s": "4.2e+12", "log10_rate_constant_per_s": {"rev-vdW-DF2": [3.6, 5.2, 6.4], "r²SCAN+rVV10": [3.4, 5.0, 6.2], "optB88-vdW": [2.6, 4.4, 5.7], "RPBE": [1.4, 3.4, 4.8], "range": [2.2, 1.8, 1.6], "range_without_RPBE": [1.0, 0.8, 0.7]}}, "backward": {"rev-vdW-DF2_zero_point_change_to_the_top_eV": 0.0, "rev-vdW-DF2_prefactor_over_the_top_at_300_°C_per_s": "3.2e+12", "log10_rate_constant_per_s": {"rev-vdW-DF2": [3.2, 4.8, 6.0], "r²SCAN+rVV10": [2.5, 4.3, 5.5], "optB88-vdW": [2.7, 4.4, 5.6], "RPBE": [0.7, 2.8, 4.2], "range": [2.5, 2.0, 1.8], "range_without_RPBE": [0.7, 0.5, 0.5]}}}, "in_rev-vdW-DF2": {"apart": {"CCHCCHO*": "C to 3 Ru; C to 1 Ru (×2); C to 2 Ru; O to 2 Ru", "CCHCCO*": "C to 3 Ru; C to 1 Ru; C to 2 Ru (×2); O to 1 Ru", "H*": "H to 2 Ru"}, "along_the_path": {"before": {"eV_against_the_top_on_the_structures_mesh": -0.09, "parting_C5–H6_Å": 1.18, "bonded": "C to 3 Ru; C to 1 Ru; C to 2 Ru (×2); H to 1 Ru; O to 1 Ru"}, "top": {"eV_against_the_top_on_the_structures_mesh": 0.0, "parting_C5–H6_Å": 1.47, "bonded": "C to 3 Ru; C to 1 Ru; C to 2 Ru (×2); H to 1 Ru; O to 1 Ru"}, "after": {"eV_against_the_top_on_the_structures_mesh": -0.55, "parting_C5–H6_Å": 2.67, "bonded": "C to 3 Ru; C to 1 Ru; C to 2 Ru (×2); H to 3 Ru; O to 1 Ru"}}, "at_the_top": {"bonds_to_the_slab_Å": {"C1–Ru(s)": [1.95, 2.08, 2.13], "C2–Ru(s)": [2.2], "C4–Ru(s)": [2.04, 2.3], "C5–Ru(s)": [2.12, 2.4], "H6–Ru(s)": [1.7], "O7–Ru(s)": [2.06]}, "own_bonds_Å": {"C1–C2": 1.42, "C2–H3": 1.1, "C2–C4": 1.46, "C4–C5": 1.43, "C5–O7": 1.31}, "bader_charge_e": -1.31, "bader_charges_e": {"C1": -0.49, "C2": -0.09, "H3": 0.07, "C4": -0.24, "C5": 0.51, "H6": -0.03, "O7": -1.05}, "work_function_eV": {"clean": 4.87, "with_it": 4.88}, "d_band_centre_of_the_bonded_atoms_when_clean_eV": -1.5, "largest_move_of_a_slab_atom_Å": 0.14, "wavenumbers_cm-1": "695i 200 273 285 297 340 379 387 484 558 576 610 735 765 973 1100 1152 1279 1315 1741 3007", "structure_Å": "C1 0.00 0.00 0.52; C2 -0.47 1.11 1.27; H3 -0.30 1.24 2.35; C4 -1.38 1.98 0.53; C5 -1.45 3.41 0.67; H6 -2.81 3.93 0.89; O7 -0.63 4.13 1.39; Ru(s) -0.21 0.07 -1.55; Ru(s) 1.30 1.62 0.06; Ru(s) 1.48 -1.19 0.05; Ru(s) -0.53 2.78 -1.45; Ru(s) -2.61 1.18 -0.87; Ru(s) -2.86 3.95 -0.80; Ru(s) 0.95 4.33 0.08"}}, "run_times": ["a search for a fragment's poses with the learned potential PET-MAD (87 atoms): 1,064 s on 16 vCPUs (AMD EPYC).", "a search for a step's saddles with the learned potential PET-MAD (87 atoms): 624 s on 16 vCPUs (AMD EPYC).", "rev-vdW-DF2 search for a saddle and its ends in our DFT code, with the learned potential PET-MAD choosing the steps, 2 runs (87 atoms): 746 to 908 s each on 16 vCPUs (AMD EPYC).", "rev-vdW-DF2 relaxation of a slab in our DFT code (80 atoms): 45 s on 16 vCPUs (AMD EPYC).", "rev-vdW-DF2 single point on a slab in our DFT code, with a search for lower electronic states, 3 runs (80 to 87 atoms): 29 to 883 s each on 16 vCPUs (AMD EPYC, Intel Xeon).", "r²SCAN+rVV10 single point on a slab in our DFT code, with a search for lower electronic states, 2 runs (80 to 87 atoms): 156 to 320 s each on 16 vCPUs (AMD EPYC, Intel Xeon).", "optB88-vdW single point on a slab in our DFT code, with a search for lower electronic states, 2 runs (80 to 87 atoms): 54 to 175 s each on 16 vCPUs (AMD EPYC, Intel Xeon).", "RPBE single point on a slab in our DFT code, with a search for lower electronic states, 2 runs (80 to 87 atoms): 37 to 60 s each on 16 vCPUs (AMD EPYC).", "searches for saddles and their ends with a learned potential, and not DFT (87 atoms): 28 s on one shared H100.", "rev-vdW-DF2 force constants of an adsorbate by finite differences in our DFT code, 2 runs (87 atoms): 394 to 3,034 s each on 16 vCPUs (AMD EPYC, Intel Xeon)."]}